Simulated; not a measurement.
{"formula": "La3Mg4Ge4", "space_group": "Immm", "property": "optical response and colour of a metal", "method": {"name": "r²SCAN", "program": "dft", "known_error": "In our tests on 21 metals, its reflectance near 633 nm missed the measured one by 4 percentage points in the median, but by 19 to 28 in copper, TiN and AuAl₂, and in an earlier test by 38 in VN."}, "notes": ["The spectrum is that of independent particles, without local fields or spin–orbit coupling. The free electrons' damping isn't calculated, but taken as 0.1 eV. The transitions between bands are smeared by 0.1 eV, and their lifetimes, which would smooth peaks and dips, are left out.", "A reflectance is a flat surface's at normal incidence, and the colour is that of its mirror reflection in daylight. They and ε are means over polarisations. The film is free-standing and has that mean ε, and the sunlight is AM1.5G. The sphere is far smaller than the wavelength, and a value for a range is a mean over photon energy. The dip is the lowest clear local minimum from 390 to 750 nm, and its place is only rough.", "r²SCAN misplaces the f levels of La, so the transitions from or to them are unreliable.", "The lowest plasmon is taken as the first energy at which ε₁ rises through zero with an ε₂ under 2, or under 5 if that zero is sharp. The strongest peak of energy loss can lie far higher. Over 8 eV ε₁ often grazes zero, so the plasmon can be many eV wide, and another zero could have counted. Its energy hasn't been tested against measurement."], "caution": "The crystal's structure or ground state is in some doubt; see the notes after the results.", "values": {"unscreened_plasma_energy_of_free_electrons_eV": 2.36, "least_unscreened_plasma_energy_over_polarisations_eV": 2.19, "polarisation_of_plasmon_and_onset": "along c", "lowest_plasmon_eV": 13.17, "interband_onset_eV": null, "reflectance_percent": {"450 nm": 49, "550 nm": 46, "633 nm": 42, "650 nm": 43}, "permittivity_at_633_nm": {"ε1": 9.9, "ε2": 14}, "dip_in_reflectance": {"wavelength_nm": 630, "reflectance_percent": 42}, "interband_ε2": {"0.5 eV": 23, "0.75 eV": 24, "1 eV": 19, "1.25 eV": 17, "1.5 eV": 16, "2 eV": 14, "3 eV": 20, "5 eV": 7.6}, "colour_CIELAB": {"L*": 73, "a*": -1, "b*": -4, "C*": 4}, "sunlight_absorbed_by_an_opaque_piece_percent": 53, "daylight_through_a_10_nm_film_percent": 25, "width_of_hyperbolic_range_eV": 0.0, "absorption_of_a_small_sphere_in_water_um2_per_um3": {"400 to 700 nm": 10, "700 to 1350 nm": 5.3}, "mean_interband_ε2_from_800_to_2500_nm": 20}, "structure": {"cell": {"a": 4.407, "b": 4.492, "c": 26.769}, "sites": [["La", "2a", 0, 0, 0], ["La", "4j", 0.5, 0, 0.3588], ["Mg", "4i", 0, 0, 0.2502], ["Mg", "4j", 0.5, 0, 0.0935], ["Ge", "4i", 0, 0, 0.4537], ["Ge", "4j", 0.5, 0, 0.1898]], "relaxed_in": "r²SCAN", "starting_structure": "a calculated one from the Open Quantum Materials Database"}, "ground_state": {"method": "r²SCAN", "program": "dft", "energy_above_hull_meV_per_atom": 58, "magnetic_order": "none"}, "notes_on_the_results": {"notes": ["The free electrons' plasma energy is 2.36 eV (2.3 along a, 2.2 along b and 2.6 along c). The plasmon is given for light polarised along c, where the crystal conducts best. That polarisation's ε₁ first rises through zero at 0.42 eV, but with an ε₂ of 32 that is too damped to count as a plasmon. The lowest zero that is sharp, or has little loss, is the plasmon at 13.17 eV.", "Up to 8 eV, the mean ε₂ of the transitions between bands has local peaks of 27 at 0.6 eV and 20 at 2.9 eV. For light polarised along c, the ε₂ of the transitions between bands is already over 1 at 0.3 eV, the lowest energy that is looked at, so no onset is given. A clear window, in which it stays under 1 just above the plasmon, is looked for only where the plasmon lies under 5 eV.", "At 633 nm, depending on the polarisation, it reflects 40% along a, 42% along b and 46% along c, a contrast of 6 points.", "The absorption of a small sphere of it in water has no strong, clear peak between 0.5 and 5 eV, but rises to 71 μm² per μm³ by 5 eV. The sphere's plasmon needs ε₁ near −3.5 and a small ε₂.", "From 2.84 eV to 3.48 eV, ε₁ is negative for one polarisation and positive for another, and that is the widest of several such stretches. But to count as hyperbolic it has to be larger in size than ε₂ in both, and no such range is 0.05 eV wide. Within that stretch it comes nearest at 3.06 eV, where ε is 3.6 + 19i along a, 1.7 + 21i along b and −4.1 + 20i along c.", "The remaining notes are on the crystal's structure and ground state.", "Another structure of this formula, one from Alexandria in space group Immm too but with its atoms arranged differently, lies 24 meV per atom below the crystal."]}, "run_times": {"this_property": ["r²SCAN single point with independent-particle optics (11 atoms, 240 k-points, 176 bands, k·p interpolation between the k-points): 5.1 min on 4 vCPUs (Intel Xeon)."]}}